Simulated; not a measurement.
{"formula": "Gd4Si3S12", "space_group": "R3c", "property": "phonon spectrum", "method": {"name": "harmonic phonons by finite displacements in r²SCAN", "program": "The DFT code for the forces and phonopy 4.13 for the interpolation, with our own scripts for the force constants and sums", "known_error": "In our tests of r²SCAN on magnetic insulators, mostly with a U, the highest optical frequency at Γ, without any longitudinal shift, was typically 1% from the measured one and at worst 35% (17 crystals), and the entropy, which lacks the spins' part, up to 22% too low (4)."}, "notes": ["The force constants are from frozen waves at 6 distinct wavevectors, on a superlattice that is at least 15 Å across.", "Its magnetic state has less symmetry than its space group, as has any distortion that comes with it, which can split modes, and where it makes two kinds of one named point, the softer is listed.", "The LO–TO splitting is from Born charges and ε∞ found by perturbation theory with PBEsol, on the crystal as relaxed in PBEsol, so the longitudinal modes and the highest frequency are less sure than the rest.", "The optical frequencies at Γ are without the shift of the longitudinal modes.", "The sums over the modes are given whether or not the crystal survives to each temperature, and leave out anharmonicity, thermal expansion and the spins' part.", "An instability between the calculated wavevectors could be missed, as could a weak one to a uniform strain.", "The Debye temperature is that of a Debye spectrum with the same mean frequency, and can lie far from the usual one, which rests on the sound waves.", "The dispersion's lines are in the reciprocal axes of the conventional cell, and run from Γ up to the wave that doubles the primitive cell. A point with * is interpolated, which is least sure for the lowest branches, and can make a real mode imaginary. At ζ = 0 the longitudinal modes have their shift for that direction. The moments make some equivalent directions unlike. Each line is only one of those, and its indices don't say which. Only the lowest and the highest modes are listed, and … stands for the rest.", "Wavevectors q are in the reciprocal axes of the conventional cell. After ≡ comes the shortest equivalent one.", "The remaining notes are on the crystal's structure and ground state.", "A real form can lie above another if it is made at high pressure or temperature. DFT can also misrank two forms, as r²SCAN puts rutile above anatase, and hcp Co above bcc.", "The gap in r²SCAN is typically 20 to 30% too narrow, by our tests.", "r²SCAN can choose the wrong magnetic order, or give one to a crystal that really has none."], "caution": "The crystal's structure or ground state is in some doubt; see the notes after the results.", "values": {"has_imaginary_modes": false, "highest_frequency_cm-1": 571, "optical_frequencies_at_gamma_cm-1": [23, 23, 46, 46, 50, 56, 56, 57, 65, 70, 70, 77, 84, 84, 85, 86, 86, 94, 102, 102, 106, 112, 112, 116, 120, 120, 135, 137, 137, 140, 140, 142, 142, 147, 149, 149, 156, 159, 161, 161, 164, 164, 166, 167, 167, 181, 183, 183, 199, 199, 199, 199, 200, 200, 206, 206, 210, 217, 217, 220, 222, 222, 230, 234, 234, 234, 243, 244, 244, 262, 262, 267, 275, 276, 276, 276, 276, 282, 283, 283, 287, 294, 298, 298, 300, 311, 311, 404, 404, 405, 405, 407, 407, 482, 482, 484, 484, 492, 498, 520, 523, 529, 529, 531, 531, 554, 554, 559, 559, 562, 565], "highest_longitudinal_frequency_at_gamma_cm-1": 570, "frequencies_at_zone_boundary_cm-1": {"q = (0, 1/2, 1) ≡ (1/2, 1/2, 0)": [26, 29, 29, 36, 40, 41, 43, 44, 55, 56, 60, 65, 69, 71, 74, 75, 86, 88, 90, 91, 94, 96, 100, 108, 110, 113, 118, 121, 129, 131, 132, 134, 136, 140, 143, 144, 147, 150, 152, 154, 156, 161, 162, 164, 166, 168, 168, 171, 181, 187, 190, 195, 198, 199, 201, 205, 206, 206, 208, 209, 217, 217, 220, 220, 224, 226, 231, 232, 236, 238, 243, 252, 262, 265, 268, 275, 275, 277, 278, 280, 284, 285, 287, 289, 293, 296, 302, 308, 310, 310, 404, 404, 405, 405, 405, 408, 482, 483, 486, 493, 496, 498, 521, 522, 530, 530, 533, 533, 552, 554, 557, 567, 568, 570], "q = (1/2, 0, 1/2)": [40, 40, 44, 44, 51, 51, 55, 55, 60, 60, 68, 68, 75, 75, 80, 80, 91, 91, 96, 96, 97, 97, 103, 103, 111, 111, 116, 116, 124, 124, 128, 128, 134, 134, 138, 138, 151, 151, 154, 154, 159, 159, 163, 163, 168, 168, 170, 170, 190, 190, 193, 193, 195, 195, 201, 201, 206, 206, 210, 210, 217, 217, 221, 221, 223, 223, 231, 231, 235, 235, 241, 241, 272, 272, 274, 274, 277, 277, 279, 279, 280, 280, 285, 285, 300, 300, 303, 303, 306, 306, 404, 404, 407, 407, 409, 409, 483, 483, 485, 485, 493, 493, 522, 522, 531, 531, 536, 536, 557, 557, 563, 563, 565, 565], "q = (0, 0, 3/2) ≡ (0, 1, 1/2)": [47, 47, 47, 47, 48, 48, 59, 59, 59, 59, 67, 67, 75, 75, 75, 75, 84, 84, 96, 96, 96, 96, 101, 101, 116, 116, 116, 116, 120, 120, 133, 133, 135, 135, 135, 135, 154, 154, 154, 154, 160, 160, 167, 167, 167, 167, 171, 171, 191, 191, 191, 191, 192, 192, 203, 203, 203, 203, 210, 210, 217, 217, 217, 217, 222, 222, 232, 232, 232, 232, 243, 243, 276, 276, 276, 276, 276, 276, 279, 279, 279, 279, 281, 281, 301, 301, 301, 301, 309, 309, 405, 405, 405, 405, 410, 410, 484, 484, 484, 484, 492, 492, 522, 522, 532, 532, 532, 532, 562, 562, 563, 563, 563, 563]}, "dispersion_cm-1": {"(ζ, 0, 0)": {"ζ = 0": [0, 0, 0, 23, 29, 46, 46, 50, 56, 56, 57, 65, 70, 72, 77, 84, 84, 85, 86, "…", 555, 559, 562, 565, 568], "ζ = 3/4*": [24, 28, 32, 32, 39, 40, 44, 46, 56, 57, 60, 62, 69, 70, 73, "…", 555, 556, 567, 567, 570], "ζ = 3/2": [26, 29, 29, 36, 40, 41, 43, 44, 55, 56, 60, 66, 69, 71, 74, "…", 554, 557, 567, 568, 570]}, "(ζ, ζ, 0)": {"ζ = 0": [0, 0, 0, 23, 29, 46, 46, 50, 56, 56, 57, 65, 70, 72, 77, 84, 84, 85, 86, "…", 555, 559, 562, 565, 568], "ζ = 1/3*": [23, 25, 26, 32, 41, 42, 44, 45, 55, 58, 61, 62, 66, 71, 72, "…", 554, 557, 566, 567, 570], "ζ = 1/2": [26, 29, 29, 36, 40, 41, 43, 44, 55, 56, 60, 65, 69, 71, 75, "…", 554, 557, 567, 568, 570]}, "(0, 0, ζ)": {"ζ = 0": [0, 0, 0, 23, 23, 46, 46, 50, 56, 56, 61, 65, 70, 70, 77, 84, 84, 85, 86, 86, 94, 102, 102, "…", 539, 554, 554, 559, 559, 562, 570], "ζ = 3/4*": [34, 36, 36, 43, 43, 46, 48, 48, 57, 60, 60, 68, 69, 69, 83, 83, 87, 89, 89, 93, 97, 97, "…", 536, 555, 557, 557, 567, 567, 568], "ζ = 3/2": [47, 47, 47, 47, 48, 48, 59, 59, 59, 59, 67, 67, 75, 75, 75, 75, 84, 84, 96, 96, 96, 96, 101, 101, 116, 116, 116, 116, 120, 120, 133, 133, 135, 135, 135, 135, 154, 154, 154, 154, 160, 160, 167, 167, 167, 167, "…", 492, 492, 522, 522, 532, 532, 532, 532, 562, 562, 563, 563, 563, 563]}}, "density_of_states": {"bin_width_cm-1": 40, "percent_of_modes": [3, 11, 11, 12, 11, 14, 9, 9, 0, 0, 5, 0, 5, 8, 3]}, "mean_frequency_cm-1": 239, "mean_frequency_by_element_cm-1": {"Gd": 93, "Si": 394, "S": 249}, "debye_temperature_of_the_mean_frequency_K": 459, "widest_gap_cm-1": 92, "branch_groups": [{"branches": 48, "range_cm-1": [0, 172], "kinetic_energy_percent": {"S": 47, "Gd": 46}}, {"branches": 24, "range_cm-1": [181, 252], "kinetic_energy_percent": {"S": 86}}, {"branches": 18, "range_cm-1": [262, 312], "kinetic_energy_percent": {"S": 88}}, {"branches": 6, "range_cm-1": [404, 410], "kinetic_energy_percent": {"S": 99}}, {"branches": 6, "range_cm-1": [482, 500], "kinetic_energy_percent": {"Si": 58, "S": 42}}, {"branches": 6, "range_cm-1": [520, 539], "kinetic_energy_percent": {"Si": 61, "S": 39}}, {"branches": 6, "range_cm-1": [552, 571], "kinetic_energy_percent": {"Si": 63, "S": 37}}], "zero_point_energy_meV_per_atom": 44.5, "vibrational_free_energy_meV_per_atom": {"50 K": 44, "100 K": 40, "200 K": 24, "298 K": -1, "600 K": -119, "1000 K": -334}, "vibrational_entropy_J_per_K_mol_atoms": {"50 K": 3.5, "100 K": 9.7, "200 K": 20.7, "298 K": 28.9, "600 K": 45.1, "1000 K": 57.5}, "isochoric_heat_capacity_J_per_K_mol_atoms": {"50 K": 5.8, "100 K": 12.4, "200 K": 19.1, "298 K": 21.7, "600 K": 24.0, "1000 K": 24.6}, "isochoric_specific_heat_at_298_K_J_per_g_K": 0.376, "mean_on_site_force_constant_N_per_m": {"Gd": 109, "Si": 306, "S": 147}, "rms_displacement_along_one_axis_at_298_K_Å": {"Gd": 0.113, "Si": 0.09, "S": 0.106}, "rms_displacement_along_one_axis_at_0_K_Å": {"Gd": 0.039, "Si": 0.047, "S": 0.053}, "rms_displacement_by_axis_at_298_K_Å": {"Gd": {"c": 0.11, "perpendicular to c": 0.115}, "Si": {"c": 0.089, "perpendicular to c": 0.09}, "S": {"c": 0.102, "perpendicular to c": 0.108}}}, "structure": {"cell": {"a": 19.02, "c": 7.794}, "sites": [["Gd", "6a", 0, 0, 0], ["Gd", "18b", 0.006, 0.234, 0.2152], ["Si", "18b", 0.1474, 0.4676, 0.3296], ["S", "18b", 0.0652, 0.3982, 0.5275], ["S", "18b", 0.0856, 0.203, 0.5107], ["S", "18b", 0.1244, 0.0619, 0.2491], ["S", "18b", 0.151, 0.3802, 0.1685]], "relaxed_in": "r²SCAN", "starting_structure": "a calculated one from the Materials Project"}, "ground_state": {"method": "r²SCAN", "program": "dft", "energy_above_hull_meV_per_atom": 15, "magnetic_order": "antiferromagnetic", "kind_of_order_is_decided_in_this_method": false}, "notes_on_the_results": {"notes": ["The zone's boundary is listed only where a wave doubles the cell. The softest mode there has 79% of its kinetic energy on Gd and 18% on S. Gd moves furthest.", "The forces are those of its calculated antiferromagnetic order at 0 K.", "The remaining notes are on the crystal's structure and ground state.", "The crystal lies 15 meV per atom above another structure of this formula, a measured one (COD 1535101) in space group P2_1/c.", "The magnetic order is undecided, since the lowest states are too close to rank with confidence."]}, "run_times": {"this_property": ["r²SCAN single point, 514 runs (spin-polarised): from 59 s (38 atoms, 32 k-points) to 7.3 min (76 atoms, 16 k-points) on 16 vCPUs (Intel Xeon), summing to 29 h.", "PBEsol single point, 2 runs (38 atoms, spin-polarised): 59 s (3×3×3 k-mesh) and 63 s (48 k-points) on 16 vCPUs (Intel Xeon).", "PBEsol relaxation (38 atoms, 3×3×3 k-mesh, spin-polarised, 11 steps): 2.9 min on 16 vCPUs (Intel Xeon).", "PBEsol single point with band energies, 3 runs (38 atoms, 48 k-points, spin-polarised): from 90 s (bands at 16 k-points) to 2.7 min (bands at 72 k-points) on 16 vCPUs (Intel Xeon), summing to 5.9 min.", "PBEsol DFPT permittivity and Born charges with their ground state (38 atoms, 36 k-points, further k-points of its own for the field's response, spin-polarised): 10 min on 16 vCPUs (Intel Xeon).", "phonopy, phonon spectrum and thermal properties from given force constants (38 atoms): 37 s on 4 vCPUs (Intel Xeon).", "phonopy, phonon density of states from given force constants (38 atoms): 11 s on 4 vCPUs (Intel Xeon).", "phonopy, phonon dispersion from given force constants (38 atoms): 2 s on 4 vCPUs (Intel Xeon).", "Together these used 471 vCPU-hours."]}}